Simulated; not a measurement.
{"formula": "C28H28N2O8", "space_group": "P-1", "property": "band gap", "method": {"name": "HSE06, without phonons or spin–orbit coupling, but for the values that name the coupling", "program": "dft", "known_error": ""}, "notes": ["Coordinates of k are in the reciprocal axes of the conventional cell."], "values": {"band_gap_eV": 3.78, "gap_type": "indirect", "valence_top_at": "zone-boundary point k = (0, 0, 0.5)", "conduction_bottom_at": "zone-boundary point k = (0.5, −0.5, 0)", "least_direct_gap_eV": 3.85, "least_direct_gap_at": "Γ", "band_gap_with_spin_orbit_eV": 3.78}, "structure": {"cell": {"a": 6.629, "b": 9.953, "c": 10.806, "alpha": 114.23, "beta": 91.34, "gamma": 106.94}, "sites": [["C", "2i", 0.0588, 0.2785, 0.2618], ["C", "2i", 0.1225, 0.8269, 0.9646], ["C", "2i", 0.1642, 0.425, 0.3904], ["C", "2i", 0.2008, 0.7691, 0.0586], ["C", "2i", 0.2196, 0.5703, 0.3888], ["C", "2i", 0.2662, 0.1704, 0.7998], ["C", "2i", 0.2893, 0.9048, 0.4419], ["C", "2i", 0.3246, 0.5319, 0.6128], ["C", "2i", 0.3437, 0.7023, 0.5049], ["C", "2i", 0.3589, 0.342, 0.8392], ["C", "2i", 0.3657, 0.0486, 0.4387], ["C", "2i", 0.3854, 0.5129, 0.7373], ["C", "2i", 0.3966, 0.6812, 0.6196], ["C", "2i", 0.4227, 0.8554, 0.5033], ["H", "2i", 0.0025, 0.8818, 1.0033], ["H", "2i", 0.0687, 0.6852, 0.0747], ["H", "2i", 0.0932, 0.1278, 0.7703], ["H", "2i", 0.1231, 0.8326, 0.4016], ["H", "2i", 0.1748, 0.579, 0.2961], ["H", "2i", 0.253, 0.9104, 0.9467], ["H", "2i", 0.2756, 0.8671, 0.1585], ["H", "2i", 0.2601, 0.0901, 0.3962], ["H", "2i", 0.3023, 0.1494, 0.8879], ["H", "2i", 0.3028, 0.4123, 0.9298], ["H", "2i", 0.3184, 0.7137, 0.0154], ["H", "2i", 0.3334, 0.1028, 0.7143], ["H", "2i", 0.4941, 0.7779, 0.7131], ["H", "2i", 0.4667, 0.6158, 0.1395], ["O", "2i", 0.0272, 0.6925, 0.8337], ["O", "2i", 0.0557, 0.1501, 0.2455], ["O", "2i", 0.2935, 0.369, 0.7246], ["O", "2i", 0.4908, 0.3814, 0.162], ["N", "2i", 0.2135, 0.4047, 0.5003]], "relaxed_in": "r²SCAN+rVV10", "starting_structure": "a measured one from the Crystallography Open Database"}, "ground_state": {"method": "r²SCAN+rVV10", "program": "dft", "energy_above_hull_meV_per_atom": 196, "band_gap_eV": 3.08, "magnetic_order": "none"}, "notes_on_the_results": {"notes": ["Spin–orbit coupling doesn't change the gap in r²SCAN on this structure, and so is taken not to change HSE06's."]}, "run_times": {"this_property": ["HSE06 single point with band energies (66 atoms, 12 k-points, bands at 6 k-points): 16 s on 32 vCPUs (AMD EPYC).", "r²SCAN single point, 2 runs (66 atoms): 16 s (24 k-points) and 23 s (72 k-points) on 16 vCPUs (Intel Xeon).", "r²SCAN single point with band energies, 2 runs (66 atoms, 24 k-points): 30 s (bands at 54 k-points) and 52 s (bands at 38 k-points) on 16 vCPUs (Intel Xeon).", "r²SCAN+SOC single point with band energies (66 atoms, 24 k-points, with a search for the band edges over many further k-points): 18 s on 16 vCPUs (AMD EPYC).", "Together these used 46 vCPU-minutes.", "Of these, the runs added for a study of the band edges with spin–orbit coupling (methods run: r²SCAN, r²SCAN+SOC) used 37 vCPU-minutes.", "A calculation may also rest on runs that weren't added for it."]}}